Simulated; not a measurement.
{"formula": "Tl3AsSe3", "space_group": "R3m", "property": "the elastic constants, and the bulk, shear and Young's moduli", "method": {"name": "small strains, starting from the crystal as relaxed in SCAN", "program": "VASP 6.6.1", "run_in": "SCAN", "as_run": ["VASP strained the relaxed crystal, in SCAN."], "in_general": "The cell is strained slightly along each independent direction, its atoms are relaxed, and the elastic constants are read from the stresses, in the ground state's own method and magnetic order. The moduli are Hill's means for a dense polycrystal at 0 K. They say how a perfect crystal gives at first, and nothing of when it yields or breaks. Our DFT code, VASP or ABINIT gives the forces and stresses, and our own scripts fit the constants to them. Outside our DFT code they also relax the atoms, and they correct VASP's stress for its cutoff."}, "notes": ["VASP strained the relaxed crystal, in SCAN."], "structure": {"cell": {"a": 10.018, "c": 7.198}, "sites": [["Tl", "9b", 0.131, 0.869, 0], ["As", "3a", 0, 0, 0.5824], ["Se", "9b", 0.1245, 0.8755, 0.4371]], "relaxed_in": "SCAN", "starting_structure": "a calculated one from the Materials Project"}, "values": {"bulk_modulus_in_GPa": 20, "shear_modulus_in_GPa": 6, "Young's_modulus_in_GPa": 15}, "notes_on_the_results": {"notes": ["Elastic constants in GPa (atoms relaxed under strains of about 1%, x along a and y in the plane of a and b): C₁₁ = 26.3, C₁₂ = 15.6, C₁₃ = 16.7, C₃₃ = 26.1, C₄₄ = 6.5, C₁₄ = 1.0.", "A polycrystal, by Hill's mean: bulk modulus 19.6 GPa, shear modulus 5.5 GPa, Young's modulus 15.2 GPa, Poisson's ratio 0.37."]}, "run_times": {"this_calculation": ["The learned potential PET-OMat, finite-difference Hessian to precondition DFT's relaxation, 5 runs (7 atoms): 8 to 9 s each on 4 vCPUs (AMD EPYC), summing to 43 s.", "VASP, SCAN relaxation in a fixed cell for the elastic constants, 5 runs (7 atoms, 100 k-points): from 74 s (2 steps) to 9.4 min (4 steps) on 16 vCPUs, summing to 30 min.", "Together these used 8.1 vCPU-hours."]}}